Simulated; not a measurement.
{"formula": "Hf3Ni2PtZn3", "space_group": "P-62m", "property": "electric field gradients and quadrupole couplings", "method": {"name": "r²SCAN", "program": "our DFT code", "known_error": "These runs use's own PAW data, which differ from the ground state's."}, "notes": ["The gradients are for atoms at rest. Vzz is the tensor's principal value of largest size. A coupling is the size of eQVzz/h, for the isotope's tabulated quadrupole moment Q (Stone, IAEA, INDC(NDS)-0833, 2021).", "Spin–orbit coupling is left out, which can move the gradients at and beside Hf and Pt. In our tests it moved some heavy elements' by next to nothing, and Bi's in Bi₂Se₃ by over half.", "We haven't compared a gradient at Pt with measurement, so the known error doesn't cover it."], "caution": "Some of these results are doubtful; see the notes after them.", "values": {"sites": {"Hf": {"Vzz_1e21_V_per_m2": -5.45, "asymmetry": 0.19, "isotope": "177Hf", "quadrupole_coupling_size_MHz": 444, "highest_NQR_line_MHz": 94.8}, "Ni": {"Vzz_1e21_V_per_m2": 6.35, "asymmetry": 0.0, "isotope": "61Ni", "quadrupole_coupling_size_MHz": 24.9, "highest_NQR_line_MHz": 12.4}, "Pt": {"Vzz_1e21_V_per_m2": 13.0, "asymmetry": 0.0, "Vzz_axis": "along c"}, "Zn": {"Vzz_1e21_V_per_m2": 1.94, "asymmetry": 0.37, "isotope": "67Zn", "quadrupole_coupling_size_MHz": 5.72, "highest_NQR_line_MHz": 1.67}}}, "structure": {"cell": {"a": 6.913, "c": 3.421}, "sites": [["Hf", "3f", 0.4038, 0, 0], ["Ni", "2d", "1/3", "2/3", 0.5], ["Pt", "1a", 0, 0, 0], ["Zn", "3g", 0.7239, 0, 0.5]], "relaxed_in": "r²SCAN", "starting_structure": "a calculated one from the Open Quantum Materials Database"}, "ground_state": {"method": "r²SCAN", "program": "our DFT code", "energy_above_hull_meV_per_atom": 33, "magnetic_order": "none"}, "notes_on_the_results": {"notes": ["By Löwdin's projections in our DFT code, Pt's d orbitals hold 9.15 electrons, and dxy + dx²−y² − (dxz + dyz)/2 − dz² is −0.10, with z along the axis of Vzz. These counts move charge from anions to cations, so they compare only between sites with like neighbours, and to about 0.03 electron. A positive imbalance makes Vzz more positive, but uneven p orbitals, which aren't counted, often outweigh it.", "The gradient at Pt is what is left of large parts that cancel.", "The gradient at Ni is less sure than the known error says. In our repeats of gradients over 0.3 × 10²¹ V/m² that passed our other checks, our DFT code's and VASP's sizes differed by over a quarter at 17 of 48 sites of Ni, against 4% of the sites of most other elements.", "At Hf, Ni and Zn, a coarser mesh of k-points may change the gradient by up to a quarter, or by 0.04 × 10²¹ V/m² where it is small."]}, "run_times": {"this_property": ["Our DFT code, r²SCAN single point with electric field gradients (9 atoms, 3,456 k-points): 3.9 min on 4 vCPUs (Intel Xeon).", "Our DFT code, r²SCAN single point with electric field gradients on a coarser k-mesh as a check (9 atoms, 1,539 k-points): 1.9 min on 4 vCPUs (Intel Xeon).", "Our DFT code, r²SCAN single point (9 atoms, 735 k-points): 45 s on 4 vCPUs (AMD EPYC).", "Together these used 26 vCPU-minutes."]}}